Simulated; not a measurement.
{"formula": "MgTe", "space_group": "Fm-3m", "property": "lattice thermal conductivity", "of": {"temperature_K": 300}, "method": {"name": "the phonons' Boltzmann equation with three-phonon, four-phonon and isotope scattering, and wave-like tunnelling between branches, on forces from r²SCAN+rVV10", "program": "The DFT code, phono3py 4.13 and FourPhonon 1.3, with our own scripts for the force constants", "known_error": "In our test of r²SCAN near 300 K on 7 crystals with such strongly damped phonons, it was typically a factor of 1.4 from the measured value, and mostly too low."}, "notes": ["The conductivity is a mean over directions, for the perfect lattice as it is at 0 K, whether or not that survives to this temperature.", "The force constants were fitted to the forces in 72 randomly displaced supercells, with Born charges found by perturbation theory with r²SCAN.", "The strongest bonds set the cubic forces' share, which says little of a loosely held atom.", "The carriers' medians are weighted by the heat that each mode carries, and that of the free path needn't be the product of the other two. These medians follow whichever modes still carry the heat, so more scattering can raise them.", "Branches are counted from the lowest at each wavevector.", "The phonons' mesh has 9,261 wavevectors, and a listed mode's share of the heat is that of all its equivalent wavevectors together. The modes nearest Γ also stand for the longer waves that the mesh misses, so their shares, and those of the lowest frequencies, depend on the mesh. The four-phonon rates are sampled at random, so the lifetime and share of a mode that is scattered mostly that way can be far off.", "Tunnelling between branches is in the conductivity, and is left out of the shares of the heat and of the medians.", "Wavevectors q are in the reciprocal axes of the conventional cell.", "The values leave out spin–orbit coupling.", "The remaining notes are on the crystal's structure and ground state.", "Without spin–orbit coupling, a narrow gap in r²SCAN+rVV10 of a compound of Sb, Te, Hg or Tl can be too wide as well as too narrow.", "With spin–orbit coupling a gap in r²SCAN+rVV10 is usually too narrow, so it needn't be nearer the real one than the gap without."], "caution": "Some of these results are doubtful; see the notes after them.", "values": {"conductivity_W_per_m_K": 5.2, "isotopically_pure_conductivity_W_per_m_K": 5.3, "conductivity_in_100_nm_grains_W_per_m_K": 2.8, "frequency_below_which_heat_is_carried_in_100_nm_grains_cm-1": {"50%": 64, "90%": 106}, "percent_of_heat_by_the_lowest_three_branches_in_100_nm_grains": 94, "lattice_thermal_diffusivity_mm2_per_s": 3.4, "isochoric_heat_capacity_MJ_per_m3_K": 1.53, "heat_carriers": {"median_free_path_nm": 48, "median_speed_km_per_s": 2.5, "median_lifetime_ps": 22, "percent_of_heat_capacity_that_carries_half_the_heat": 0.76}, "frequency_below_which_heat_is_carried_cm-1": {"50%": 41, "90%": 88}, "percent_of_heat_by_frequency_cm-1": {"0 to 20": 17, "20 to 40": 32, "40 to 60": 16, "60 to 80": 20, "80 to 100": 8, "100 to 120": 3, "over 120": 4}, "percent_of_heat_by_branch": {"1": 31, "2": 34, "3": 32, "4": 0, "5": 0, "6": 3}, "modes_that_carry_the_most_heat": [{"branch": 3, "at": "q = (1/21, 1/21, 1/21)", "equivalent_wavevectors": 8, "frequency_cm-1": 21, "speed_km_per_s": 4.5, "lifetime_ps": 270, "percent_of_heat": 13.4}, {"branch": 2, "at": "q = (2/21, 2/21, 0)", "equivalent_wavevectors": 12, "frequency_cm-1": 20, "speed_km_per_s": 2.5, "lifetime_ps": 280, "percent_of_heat": 5.2}, {"branch": 2, "at": "q = (2/21, 0, 0)", "equivalent_wavevectors": 6, "frequency_cm-1": 14, "speed_km_per_s": 2.5, "lifetime_ps": 470, "percent_of_heat": 5.0}, {"branch": 1, "at": "q = (2/21, 0, 0)", "equivalent_wavevectors": 6, "frequency_cm-1": 14, "speed_km_per_s": 2.5, "lifetime_ps": 470, "percent_of_heat": 5.0}, {"branch": 1, "at": "q = (4/21, 2/21, 0)", "equivalent_wavevectors": 24, "frequency_cm-1": 30, "speed_km_per_s": 2.3, "lifetime_ps": 170, "percent_of_heat": 4.3}, {"branch": 3, "at": "q = (2/21, 2/21, 0)", "equivalent_wavevectors": 12, "frequency_cm-1": 34, "speed_km_per_s": 4.2, "lifetime_ps": 27, "percent_of_heat": 1.4}, {"branch": 1, "at": "q = (4/21, 0, 0)", "equivalent_wavevectors": 6, "frequency_cm-1": 26, "speed_km_per_s": 2.2, "lifetime_ps": 250, "percent_of_heat": 1.4}, {"branch": 2, "at": "q = (4/21, 0, 0)", "equivalent_wavevectors": 6, "frequency_cm-1": 26, "speed_km_per_s": 2.2, "lifetime_ps": 250, "percent_of_heat": 1.4}], "heat_capacity_weighted_anharmonic_linewidth_percent_of_frequency": 7.0, "cubic_forces_at_classical_thermal_displacements_percent_of_harmonic": 24, "four_phonon_percent_of_heat_carrying_phonons_scattering": 22, "tunnelling_percent_of_conductivity": 2}, "structure": {"cell": {"a": 5.926}, "sites": [["Mg", "4a", 0, 0, 0], ["Te", "4b", 0.5, 0.5, 0.5]], "relaxed_in": "r²SCAN+rVV10", "starting_structure": "a calculated one from the Materials Project"}, "ground_state": {"method": "r²SCAN+rVV10", "program": "dft", "energy_above_hull_meV_per_atom": 36, "magnetic_order": "none"}, "notes_on_the_results": {"notes": ["The conductivity would be 32% higher without four-phonon scattering, and 1% lower in the relaxation-time approximation.", "Our own correction for the longest sound waves, which phono3py's mesh samples poorly, gives 12% of the conductivity.", "The grains' walls are taken to scatter every phonon. The conductivity in grains includes 0.11 W/(m K) of tunnelling, which was calculated again with the walls' scattering added to the modes' widths.", "By the fitted force constants, the lowest optical mode at Γ is 153 cm⁻¹, with 84% of its kinetic energy on Mg and 16% on Te; and the lowest mode of the waves that double the cell, at X, is 51 cm⁻¹, moving the atoms mostly across the wavevector, with 78% of its kinetic energy on Te and 22% on Mg. A mode can be low because its atoms are heavy, so these shares needn't show which atom is held most loosely.", "At 300 K its phonons are strongly damped. Heat then also shifts their frequencies, which is left out, and can change the value by a third or more.", "A separate calculation of its harmonic spectrum, by frozen waves, found no imaginary mode at its own wavevectors.", "The remaining notes are on the crystal's structure and ground state.", "The crystal lies 36 meV per atom above another structure of this formula, a measured one (COD 1538744) in space group P6_3mc."]}, "run_times": {"this_property": ["Drawing of randomly displaced supercells: 1 s on 4 vCPUs (AMD EPYC).", "r²SCAN+rVV10 single point, 36 runs: from 5 s (22 atoms, 18 k-points) to 31 s (30 atoms, 3×3×3 k-mesh) on 16 vCPUs, summing to 6.0 min.", "r²SCAN+rVV10 single point, 40 runs: from 13 s (18 atoms, 12 k-points) to 27 s (26 atoms, 9 k-points) on 4 vCPUs (Intel Xeon), summing to 14 min.", "r²SCAN DFPT permittivity and Born charges with their ground state (2 atoms, 7×7×7 k-mesh, further k-points of its own for the field's response): 13 s on 4 vCPUs (Intel Xeon).", "phono3py and FourPhonon, phonon Boltzmann transport with three-phonon scattering and randomly sampled four-phonon processes, after a fit of force constants to given forces (2 atoms, 9,261 three-phonon q-points): 85 s on 16 vCPUs (AMD EPYC).", "Together these used 2.9 vCPU-hours."]}}